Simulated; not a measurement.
{"formula": "La4IrGe3", "space_group": "Pmm2", "property": "magnetic ground state among collinear orders", "method": {"name": "r²SCAN", "program": "dft", "known_error": "On metals with no moment on V to Ni or in an f shell in our tests, it told rightly whether a magnet has a net moment or is an antiferromagnet in 4 of 7, gave moments to 7 of 18 that have no magnetic order, and made weak magnets' moments several times too large. Its competing phases and elements may have used any of our builds. Put on one zero, their energies agreed within 0.13 meV per atom in nine of ten, but about one magnetic run in fifty ended in another state."}, "notes": ["The moments are spins alone, and a site's is that within a sphere whose radius is about 0.4 of its atom's shortest bond.", "A label such as La2 counts that element's sites, in the structure's order.", "The values with spin–orbit coupling rest on a further run, with no atom moved and the spins started along c. All the others leave it out.", "The polarisation is averaged over about 0.1 eV."], "caution": "Some of these results are doubtful; see the notes after them.", "values": {"magnetic_order": "ferromagnetic", "kind_of_order_is_decided_in_this_method": false, "net_moment_μB_per_formula_unit": 0.84, "magnetisation_T": 0.046, "site_moments_μB": {"La2": 0.13, "La3": 0.15}, "spin_polarisation_at_fermi_level_percent": 10, "with_spin_orbit": {"net_spin_moment_μB_per_formula_unit": 0.72}, "without_it_on_the_same_k_points": {"net_spin_moment_μB_per_formula_unit": 0.66}, "list_of_orders": [{"order": "parallel spins", "energy_meV_per_magnetic_atom": 0}, {"order": "no moments", "energy_meV_per_magnetic_atom": 22}]}, "structure": {"cell": {"a": 4.217, "b": 4.466, "c": 11.179}, "sites": [["La", "1a", 0, 0, 0], ["La", "1b", 0, 0.5, 0.4803], ["La", "1c", 0.5, 0, 0.7045], ["La", "1d", 0.5, 0.5, 0.2138], ["Ir", "1a", 0, 0, 0.2718], ["Ge", "1b", 0, 0.5, 0.7724], ["Ge", "1c", 0.5, 0, 0.4124], ["Ge", "1d", 0.5, 0.5, 0.922]], "relaxed_in": "r²SCAN", "starting_structure": "a calculated one from the Alexandria database"}, "ground_state": {"method": "r²SCAN", "program": "dft", "energy_above_hull_meV_per_atom": 86}, "notes_on_the_results": {"notes": ["By their coarse meshes of k-points, the list's energies can be several meV off.", "The magnetic order is undecided, since a rougher run with opposed spins, which are slight within the atomic spheres, ended near or below parallel spins and wasn't followed up. The values are for the lowest of the other states. DFT often gives a metal weak moments that the real one lacks, so this one's may not be real.", "No state is clearly lower than this one, of those found from seven collinear starts. The list's distances and energies, per magnetic atom, are from rougher runs with fewer k-points, on the structure relaxed from parallel spins. With the two compared states relaxed and with the full k-points, the best other state lies 17.9 meV per magnetic atom higher. One rougher run, whose opposed spins are slight within the atomic spheres, ended 0.2 meV per magnetic atom above parallel spins, and isn't counted among the other states. So parallel spins may lead by less or not at all. The atoms that count as magnetic here are half of the La."]}}